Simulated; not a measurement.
{"formula": "(H3O)2UF6", "space_group": "C2/m", "property": "electric field gradients and quadrupole couplings", "method": {"name": "r²SCAN+rVV10", "program": "dft", "known_error": "In our tests on 74 crystals, none a known magnet or with a U, 83 quadrupole couplings lay typically 10% from the measured ones, but small ones can be far off, and in four salts with nearly degenerate d orbitals Fe's Mössbauer splittings were mostly 1.6 to 3 times too large."}, "notes": ["The gradients are for atoms at rest. Vzz is the tensor's principal value of largest size. A coupling is the size of eQVzz/h, for the isotope's tabulated quadrupole moment Q (Stone, IAEA, INDC(NDS)-0833, 2021). A site's number counts its element's sites in the structure's order.", "Spin–orbit coupling is left out, which can move the gradients at and beside U. In our tests it moved some heavy elements' by next to nothing, and Bi's in Bi₂Se₃ by over half.", "The gradients are those of the magnetic state, whose order, uneven filling of the orbitals or slight distortion can give a site a gradient or an asymmetry that the structure's symmetry forbids. Where it makes a site's atoms differ, the largest is given. An NQR line leaves out the hyperfine field of that order, which would split it.", "Our tests had no ²H. Where water or a CH₃, NH₃ or NH₄ group turns, a measured coupling is an average, and can be far smaller.", "The remaining notes are on the crystal's structure and ground state.", "A partly filled 5f shell has several states in r²SCAN, and a calculation can end in one that is up to 0.1 eV per atom above the lowest, with another gap and another ranking of the magnetic orders. An order of the 5f electrons can distort a crystal far more here than it really does: in our tests it strained a cubic one by 3.5%.", "The ground state's moments on uranium are the spins alone, without the orbital moments that spin–orbit coupling brings. The real moments on uranium, and their order, may be quite different, or they may vanish.", "r²SCAN puts the filled 5f levels of uranium too high and the empty ones too low, so the real gap may be much wider than r²SCAN's, as it was by 1.5 to 2 eV in our tests of three dioxides.", "With spin–orbit coupling a gap in r²SCAN+rVV10 is usually too narrow, so it needn't be nearer the real one than the gap without.", "r²SCAN+rVV10 can choose the wrong magnetic order, or give one to a crystal that really has none."], "caution": "The crystal's structure or ground state is in some doubt; see the notes after the results.", "structure": {"cell": {"a": 11.178, "b": 6.639, "c": 4.736, "beta": 106.59}, "sites": [["U", "2a", 0, 0, 0], ["O", "4i", 0.3681, 0, 0.3134], ["H", "4i", 0.2894, 0, 0.1402], ["H", "8j", 0.1253, 0.3779, 0.5549], ["F", "4i", 0.1783, 0, 0.8907], ["F", "8j", 0.094, 0.2234, 0.3231]], "relaxed_in": "r²SCAN+rVV10", "starting_structure": "a calculated one, made by putting other elements into a structure from the Materials Project or the Crystallography Open Database and relaxing it with the learned potential PET-OMat"}, "values": {"sites": {"U": {"Vzz_1e21_V_per_m2": null}, "O": {"Vzz_1e21_V_per_m2": -13.3, "asymmetry": 0.01, "Vzz_axis": "at 71° to the line to its nearest atom, an H", "isotope": "17O", "quadrupole_coupling_size_MHz": 8.22, "highest_NQR_line_MHz": 2.46}, "H1": {"Vzz_1e21_V_per_m2": 2.18, "asymmetry": 0.15, "isotope": "2H", "quadrupole_coupling_size_MHz": 0.151, "highest_NQR_line_MHz": 0.119}, "H2": {"Vzz_1e21_V_per_m2": 2.35, "asymmetry": 0.16, "isotope": "2H", "quadrupole_coupling_size_MHz": 0.162, "highest_NQR_line_MHz": 0.128}, "F1": {"Vzz_1e21_V_per_m2": 3.94, "asymmetry": 0.51}, "F2": {"Vzz_1e21_V_per_m2": 5.9, "asymmetry": 0.1}}}, "ground_state": {"method": "r²SCAN+rVV10", "program": "dft", "energy_above_hull_meV_per_atom": 60, "magnetic_order": "ferromagnetic", "kind_of_order_is_decided_in_this_method": false}, "notes_on_the_results": {"notes": ["In 10²¹ V/m², Vzz comes out as −30.7 (asymmetry 0.44) at U. That isn't given as a value, since the f shell may be partly filled, and this calculation can't be relied on for which of its orbitals are filled.", "By Löwdin's projections, O's p orbital along the axis of Vzz holds 1.92 electrons, and the two across it 1.53 each on average. These counts move charge from anions to cations, so they compare only between sites with like neighbours, and to about 0.03 electron. In our tests such counts followed large changes of a gradient, but not always those of about 10%.", "The remaining notes are on the crystal's structure and ground state.", "The crystal's relaxation began in space group P-3m1 with 15 atoms in the primitive cell, and didn't keep that symmetry.", "The magnetic order is undecided, since the lowest states are too close to rank with confidence."]}, "run_times": {"this_property": ["r²SCAN+rVV10 single point with electric field gradients (15 atoms, 252 k-points, spin-polarised): 45 s on 16 vCPUs (Intel Xeon).", "r²SCAN+rVV10 single point (15 atoms, 252 k-points, spin-polarised): 45 s on 16 vCPUs (Intel Xeon).", "Together these used 24 vCPU-minutes."]}}